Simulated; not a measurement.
{"property": "adsorption energy", "adsorbate": "CF4", "adsorbate_name": "carbon tetrafluoride", "adsorbate_formula": "CF4", "surface": "bare monoclinic HfO₂(-111)", "series": ["Adsorption of the fluoromethanes on bare monoclinic HfO₂(-111), changing the number of F", "Adsorption of the fluorocarbons on bare monoclinic HfO₂(-111), changing the carbon frame", "Adsorption of CFx on bare monoclinic HfO₂(-111), changing the number of F", "Adsorption of compounds of C on bare monoclinic HfO₂(-111), changing the ligands", "Adsorption of the compounds MF4 on bare monoclinic HfO₂(-111), changing the central atom M", "Adsorption of CF4 on bare oxides, changing the oxide", "Adsorption of CF4 on monoclinic HfO₂(-111), changing how the surface is ended"], "definition": "The energy of the slab with one adsorbate, less those of the relaxed clean slab and the free adsorbate, so that a negative one means binding. It has no zero-point, thermal or spin–orbit term.", "method": "Plane-wave PAW DFT, with a dipole correction and Gaussian smearing of 0.01 eV, extrapolated to none. r²SCAN+rVV10 relaxed the slabs at a cutoff of 570 eV with the Γ point. rev-vdW-DF2, RPBE-D3, HSE06-D3 and ωB97M-V are self-consistent single points on those structures, at 510 eV (570 for ωB97M-V). D3 is the dftd3 library's, with zero damping for RPBE and Becke–Johnson damping for HSE06. The free adsorbate is in a box, at Γ. The DFT code's cutoffs are the middle of a smooth edge, and its single points have its search for lower electronic states. The slab's runs have no spin, and that with the adsorbate was tested for a magnetic state.", "slab": "The slab was cut from the bulk crystal, with 3 trilayers, of which the lowest is held. Its back is bare and relaxed. Its cell has 72 O and 36 Hf, and one adsorbate on one side, which is 0.76 per nm².", "search": "The learned potential PET-MAD with D3 and another learned potential proposed poses from 208 starts and 48 further moves. DFT took a few steps in 10 trials, and went on to relax 4. The search was for the whole molecule, and didn't look for its reactions, whose products may lie much lower. Starts were put in contact, so a barrier may lie between the gas and a structure here.", "known_errors": "Against 25 measured energies of small molecules on bare MgO, TiO₂ and ZnO, r²SCAN+rVV10 passed our check. It missed them by 0.12 eV on average (20% of their mean), always binding too strongly, and changes between like cases by 0.08 eV (23%). The other methods' errors in the energies were 9% in rev-vdW-DF2, 17% in RPBE-D3, 24% in HSE06-D3 and 19% in ωB97M-V. None of those adsorbates had F, so this case counts as unchecked. In 76 adsorptions of molecules on silicon and, less often, its oxide and nitride, mostly weak ones, the mean differences from our values corrected to CCSD(T) were 8% (0.05 eV) for r²SCAN+rVV10, 10% for rev-vdW-DF2, 12% for ωB97M-V, 15% for RPBE-D3 and 17% for HSE06-D3. In 70 random cases, two searches that were at least as thorough as this one differed by over 0.05 eV in five (by up to 1.2 eV, or about 50%), and in a sixth only one of them found a minimum with the molecule whole. So a lower structure is missed in a few per cent or more. In 25 cases, 1.3 to 2 times the area moved the energy by 0.02 eV on average (1%), and 0.19 at most. In 27 cases on nine crystalline faces, a slab half as thick again moved it by 0.01 eV on average (1%) and 0.08 at most, but on rutile TiO₂(110) the thickness moved it by up to 0.3 eV (12%).", "adsorption_energy_eV": {"r²SCAN+rVV10": -0.43, "rev-vdW-DF2": -0.26, "RPBE-D3": -0.12, "HSE06-D3": -0.28, "ωB97M-V": -0.42}, "agreement": "The 5 functionals agree on the sign. They span 0.31 eV, or 72% of r²SCAN+rVV10's value.", "in_r²SCAN+rVV10": {"geometry": {"about": "A bond here is a distance within 0.4 Å of the sum of two covalent radii, or 0.3 Å with H.", "binding": "1 of its F is bonded to 1 Hf of the surface.", "bonds_to_the_surface": {"adsorbate F (which had bonds to 1 C) to surface Hf (which had bonds to 6 O)": {"ang": [2.62], "bond_index_ICOBI": [0.1]}}, "height_of_its_lowest_F_over_the_outermost_O_ang": 1.36, "its_most_changed_bonds_free_and_adsorbed_ang": {"C–F": [[1.324, 1.345], [1.324, 1.311], [1.324, 1.312], [1.324, 1.334]]}, "largest_move_in_the_slab_but_for_H_ang": {"O": 0.09}, "shortest_distance_to_its_periodic_images_ang": 9.9}, "parts_of_the_energy_eV": {"straining_the_slab": 0.01, "straining_the_adsorbate": 0.02, "joining_the_two_in_those_shapes": -0.46}, "rVV10's_term_within_the_whole_eV": -0.23, "bader_charges_e": {"net_on_the_adsorbate's_atoms": -0.02, "at_its_closest_bonds_before_and_after": {"adsorbate F (which had bonds to 1 C)": [-0.66, -0.68], "surface Hf (which had bonds to 6 O)": [2.69, 2.71]}}, "dipole_of_the_free_adsorbate_debye": 0.0, "shift_of_the_vacuum_level_on_adsorption_eV": -0.27, "vibrations": {"about": "Harmonic and unscaled. The slab is fixed. Modes against the surface are rough, and those under 100 cm⁻¹ aren't listed.", "free_per_cm": [1242, 1238, 1238, 901, 623, 623, 623, 429, 429], "adsorbed_per_cm": [1280, 1229, 1151, 893, 623, 619, 615, 434, 430, 119], "change_of_zero_point_energy_on_adsorption_eV": 0.02}, "other_relaxed_structures": [{"binding": "1 of its F is bonded to 1 Hf of the surface.", "closest_bonds": ["adsorbate F (which had bonds to 1 C) to surface Hf (which had bonds to 6 O), 2.70 Å"], "energy_from_the_same_zero_eV": -0.4}, {"binding": "Its F is near enough to the surface's Hf for a long or partial bond.", "closest_bonds": ["adsorbate F (which had bonds to 1 C) to surface Hf (which had bonds to 6 O), 2.77 Å"], "energy_from_the_same_zero_eV": -0.37}], "structure": {"about": "In Å, from the slab's nearest atom, with z along the outward normal.", "cell_ang": [[11.87, 0.0, 0.0], [-4.945, 11.033, 0.0], [0.0, 0.0, 26.0]], "adsorbate": ["C 1.54 -0.68 3.20", "F 2.72 -0.74 2.57", "F 0.71 0.12 2.51", "F 1.02 -1.88 3.28", "F 1.72 -0.17 4.40"], "nearest_atoms_of_the_slab": ["Hf 0.00 0.00 0.00", "O 2.02 0.57 -0.07", "Hf 3.15 -1.22 -0.29", "O 1.23 -1.75 0.21", "O -0.60 2.06 0.60", "O -1.19 -1.55 0.70", "O 5.02 -1.63 0.60", "O 1.47 -4.30 1.15", "O 2.13 3.03 1.15", "Hf -0.05 -3.43 0.24"]}}, "orbital_levels_from_the_vacuum_eV": {"about": "A thin slab's edges differ from a thick crystal's, and may be those of either face. An empty level within 1.2 eV of the vacuum is left out.", "r²SCAN+rVV10": {"clean_slab_over_the_whole_zone": {"highest_filled": -6.84, "lowest_empty": -2.36}, "free_adsorbate": {"highest_filled": -10.92}, "clean_slab_on_the_mesh": {"highest_filled": -6.86, "lowest_empty": -2.3}, "with_the_adsorbate_on_the_mesh": {"highest_filled": -6.59, "lowest_empty": -2.04, "shares_of_those_on_the_adsorbate": [0.0, 0.0]}}, "HSE06": {"clean_slab_over_the_whole_zone": {"highest_filled": -7.52, "lowest_empty": -1.91}, "free_adsorbate": {"highest_filled": -12.25}, "with_the_adsorbate_on_the_mesh": {"highest_filled": -7.29, "lowest_empty": -1.6, "shares_of_those_on_the_adsorbate": [0.0, 0.02]}}}, "runs_below": "They are those on the slab with its adsorbate, and any that ran out of memory. The references' had like inputs, and are left out with their warnings. The first steps were stopped after six on purpose, which the DFT code can call a failure.", "run_times": ["relaxations with a learned potential, and not DFT (113 atoms): 22 s on one shared H100.", "search for poses with the learned potential PET-MAD-S 1.6.0 and D3 (113 atoms): 1,594 s on 16 vCPUs (AMD EPYC).", "r²SCAN+rVV10 first steps from several poses in the DFT code, 3 runs (113 atoms): 279 to 536 s each on 8 vCPUs (AMD EPYC).", "r²SCAN+rVV10 relaxation, 3 runs (113 atoms): 40 to 46 s each on 8 vCPUs (AMD EPYC).", "r²SCAN+rVV10 forces at displaced structures, for vibrations, in the DFT code (113 atoms): 1,374 s on 8 vCPUs (AMD EPYC).", "r²SCAN+rVV10 single point, 3 runs (113 atoms): 246 to 416 s each on 8 vCPUs (AMD EPYC, Intel Xeon).", "rev-vdW-DF2 and RPBE single points (113 atoms): 90 s on 8 vCPUs (AMD EPYC).", "HSE06 single point (113 atoms): 18 s on one H200.", "ωB97M-V single point (113 atoms): 33 s on one H200."]}